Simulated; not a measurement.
{"material": "amorphous Fe₇₅B₁₈Ta₇", "nominal_atomic_percent": {"B": 18.0, "Fe": 75.0, "Ta": 7.0}, "how_its_cells_were_made": "The learned potential PET-OMat-S 1.0 cooled 4 melts of about 100 atoms (starting temperature 2500 to 2600 K) at 69 to 72 K/ps, with its pressure corrected to DFT's, to 45% of their starting temperature, and then to 300 K in a few ps. VASP, in r²SCAN at one k-point, with collinear spin from a ferromagnetic start, then relaxed each glass's atoms and volume at 0 K. So fast a quench leaves more disorder than a real glass has, and the composition may really crystallise or unmix.", "cell": "Number 2 of 4. One cell's values scatter about the glass's.", "atoms_in_the_cell": {"B": 19, "Fe": 77, "Ta": 7}, "structure": {"method": "A learned potential's quench, relaxed in r²SCAN by VASP.", "cubic_cell_side_angstrom": 10.434, "positions_angstrom": {"B": [[1.07, 3.83, 8.01], [3.75, 9.1, 4.01], [8.58, 2.36, 9.73], [1.62, 1.3, 3.72], [3.0, 7.57, 7.76], [6.02, 6.27, 2.94], [2.97, 9.95, 1.19], [9.19, 1.43, 5.84], [0.51, 7.64, 0.16], [9.04, 7.4, 2.98], [0.33, 0.94, 6.56], [4.08, 2.51, 2.59], [3.39, 5.73, 1.07], [1.25, 4.48, 4.67], [8.74, 5.88, 5.75], [6.2, 4.23, 8.82], [5.11, 3.02, 1.26], [4.63, 4.93, 8.51], [8.41, 10.35, 5.1]], "Fe": [[0.12, 8.54, 4.89], [0.01, 4.66, 6.44], [7.14, 8.16, 2.57], [2.12, 8.57, 9.49], [2.08, 3.15, 3.25], [6.6, 2.4, 0.05], [6.94, 4.05, 2.52], [8.99, 8.21, 0.92], [2.67, 7.83, 1.38], [9.04, 6.49, 9.71], [2.09, 7.89, 4.0], [9.37, 9.85, 6.86], [0.71, 3.59, 1.29], [3.3, 2.32, 5.12], [7.8, 8.2, 8.16], [9.69, 7.2, 6.92], [7.28, 2.64, 8.16], [4.98, 9.34, 2.33], [2.96, 4.09, 7.14], [0.58, 9.72, 0.73], [4.51, 4.63, 2.65], [7.13, 1.31, 6.22], [4.95, 0.04, 5.03], [6.15, 1.61, 2.5], [8.78, 2.95, 1.36], [2.11, 1.42, 1.47], [1.3, 8.6, 7.11], [7.75, 4.43, 10.22], [7.32, 6.26, 1.23], [3.76, 8.29, 5.92], [4.47, 6.16, 6.74], [4.03, 6.87, 3.45], [6.87, 6.52, 6.46], [5.77, 5.21, 4.71], [5.21, 8.1, 8.02], [2.73, 4.69, 9.49], [1.34, 5.82, 0.58], [6.63, 9.45, 6.45], [3.6, 0.7, 3.22], [2.12, 1.86, 7.38], [8.32, 1.73, 3.77], [8.25, 8.07, 5.02], [4.65, 1.47, 6.95], [3.51, 9.87, 7.79], [0.46, 7.6, 2.3], [8.51, 0.27, 9.0], [5.5, 3.8, 6.76], [10.34, 1.42, 2.43], [6.42, 6.35, 9.17], [3.51, 4.58, 4.85], [4.42, 9.07, 10.3], [10.28, 1.46, 10.38], [10.39, 0.38, 4.59], [1.58, 9.81, 2.89], [9.54, 5.52, 1.67], [5.64, 2.66, 4.57], [6.78, 8.54, 10.42], [4.62, 0.94, 0.82], [1.65, 2.61, 9.56], [0.8, 0.17, 8.45], [3.1, 3.57, 1.03], [2.83, 0.57, 9.74], [5.08, 7.03, 1.22], [5.22, 4.81, 0.22], [9.77, 2.41, 7.73], [10.06, 4.07, 9.57], [9.27, 9.56, 2.97], [0.59, 2.57, 5.23], [8.34, 5.08, 7.79], [9.9, 3.87, 3.51], [6.92, 10.17, 3.81], [10.24, 6.16, 4.32], [1.92, 5.52, 2.88], [10.04, 8.65, 9.03], [3.83, 6.75, 9.52], [5.76, 7.9, 4.62], [7.84, 5.96, 3.83]], "Ta": [[5.95, 0.15, 8.82], [4.4, 2.67, 9.16], [7.91, 0.34, 1.14], [1.96, 6.41, 5.84], [2.25, 10.39, 5.51], [8.01, 3.69, 5.51], [0.98, 6.26, 8.51]]}}, "density": {"method": "The volume that VASP's r²SCAN gave after the learned potential's quench.", "known_error": "Against 31 measured amorphous metals it was 3% high on average, and its root-mean-square error in a change was 9%.", "g_per_cm3": 8.44}}